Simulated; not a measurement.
{"formula": "Th3Au3Pb4", "space_group": "I-43d", "property": "relaxed structure and formation energy", "method": {"name": "r²SCAN", "program": "our DFT code", "known_error": "On alloys and other crystals with few anions or none in our tests, it missed measured formation enthalpies by 0.05 eV per atom and volumes by 1.5% on average. Its competing phases and elements may have used any of our builds. Put on one zero, their energies agreed within 0.13 meV per atom in nine of ten, but about one magnetic run in fifty ended in another state."}, "notes": ["A learned potential took the relaxation's first steps, and DFT finished it. No distortion of lower symmetry was looked for, except any that an order of spins or orbitals brings, so the crystal may be unstable against one.", "The values with spin–orbit coupling rest on a further run, with no atom moved. All the others leave it out. In our tests on ThN and ThTe, the coupling raised the formation energy by 0.01 eV per atom in our DFT code, but by 0.06 and 0.03 in VASP.", "The hull is built from a list of measured and predicted phases of these elements, in the same method. Most of those were relaxed by a learned potential and then loosely by DFT, which in a few left the potential's cell as it was.", "In our tests the cohesive energies of 22 transition metals missed by 0.4 eV per atom on average, and a compound carries its elements' errors in proportion.", "In our tests the cohesive energies of Th to Cm missed by up to 1 eV per atom.", "Without spin–orbit coupling, which lowers free atoms of Tl, Pb, Bi and Po, the cohesive energy is too high.", "The states at the Fermi level are averaged over about 0.1 eV.", "The formation energy is relative to fcc Th, fcc Au and fcc Pb.", "Our list of phases has no other structure of this formula, so none was compared.", "Thorium has no stable isotope, so this crystal is radioactive."], "caution": "Some of these results are doubtful; see the notes after them.", "structure": {"cell": {"a": 10.202}, "sites": [["Th", "12a", 0.375, 0, 0.25], ["Au", "12b", 0.875, 0, 0.25], ["Pb", "16c", 0.0926, 0.0926, 0.0926]], "relaxed_in": "r²SCAN", "before_relaxation": {"source": "a calculated one from the Alexandria database", "space_group": "I-43d", "cell": {"a": 10.247}, "sites": [["Th", "12a", 0.375, 0, 0.25], ["Au", "12b", 0.875, 0, 0.25], ["Pb", "16c", 0.0941, 0.0941, 0.0941]]}}, "values": {"formation_energy_eV_per_atom": -0.601, "energy_above_hull_meV_per_atom": 0, "cohesive_energy_eV_per_atom": 4.54, "band_gap_eV": 0.0, "states_at_fermi_level_per_eV_per_atom": 0.79, "unenhanced_sommerfeld_coefficient_mJ_per_K2_per_mol_of_atoms": 1.86, "density_g_per_cm3": 13.23, "volume_Å3_per_atom": 26.55, "magnetic_order": "none", "formation_energy_with_spin_orbit_eV_per_atom": -0.635, "band_gap_with_spin_orbit_eV": 0.0, "states_at_fermi_level_with_spin_orbit_per_eV_per_atom": 0.53, "dimensions_of_bonding": 3, "is_polar": false, "nearest_neighbours_Å": {"Au–Pb": 2.9, "Th–Au": 3.12}, "neighbours": {"Th": "4 Au at 3.12 Å and 8 Pb (4 at 3.43 and 4 at 3.64 Å)", "Au": "4 Pb at 2.90 Å and 4 Th at 3.12 Å", "Pb": "3 Au at 2.90 Å, 6 Th (3 at 3.43 and 3 at 3.64 Å) and 3 Pb at 3.73 Å"}, "lowest_mixture_of_other_formulas": [{"formula": "ThAu2Pb", "space_group": "Fm-3m", "share_of_atoms": 0.4, "formation_energy_eV_per_atom": -0.592, "structure_is_from": "the Materials Project"}, {"formula": "ThAuPb", "space_group": "P6_3/mmc", "share_of_atoms": 0.3, "formation_energy_eV_per_atom": -0.607, "structure_is_from": "OQMD"}, {"formula": "ThPb2", "space_group": "Cmmm", "share_of_atoms": 0.3, "formation_energy_eV_per_atom": -0.429, "structure_is_by_analogy": true}], "energy_above_that_mixture_meV_per_atom": -53}, "notes_on_the_results": {"notes": ["The relaxed crystal is itself among the listed phases, one from Alexandria.", "No lower state came from starting with parallel or opposed spins.", "Spin–orbit coupling's change in the states at the Fermi level is so large that it may come from a sharp peak in the density of states, and is then unreliable."]}, "run_times": {"relaxation_and_ground_state": ["The learned potential PET-MAD, first guess at the structure, which DFT may not use (20 atoms): 12 s on 4 vCPUs (Intel Xeon).", "Our DFT code, r²SCAN single point, 6 runs (20 atoms): from 25 s (4×4×4 k-mesh, light settings) to 59 s (6×6×6 k-mesh) on 4 vCPUs (Intel Xeon), summing to 4.3 min.", "Our DFT code, r²SCAN single point, 4 runs (spin-polarised, light settings): from 24 s (20 atoms, 4×4×4 k-mesh) to 2.6 min (40 atoms, 32 k-points) on 16 vCPUs (Intel Xeon), summing to 5.3 min.", "Our DFT code, r²SCAN relaxation (20 atoms, 5×5×5 k-mesh, 5 steps): 31 s on 16 vCPUs (Intel Xeon).", "Our DFT code, r²SCAN single point with band energies (20 atoms, 5×5×5 k-mesh, bands at 29 k-points): 41 s on 16 vCPUs (Intel Xeon).", "Our DFT code, r²SCAN single point with density of states (20 atoms, 32 k-points, 256-point k-mesh for the density of states): 47 s on 4 vCPUs (Intel Xeon).", "Our DFT code, r²SCAN+SOC single point with density of states (20 atoms, 32 k-points, 256-point k-mesh for the density of states): 1.7 min on 16 vCPUs (Intel Xeon).", "Together these used 2.5 vCPU-hours."]}}